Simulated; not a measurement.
{"formula": "PuGeI6", "space_group": "C2/m", "property": "orbital make-up of the electronic states", "method": {"name": "r²SCAN+rVV10, with Löwdin's projections of the states", "program": "our DFT code", "known_error": "In our tests on 61 crystals, our DFT code and VASP agreed within 0.05 eV on a centre and 1 point on a share nine times in ten, but another choice of orbitals often changes a share by 10 to 60% of itself, and typically moves a centre by 0.1 eV, or by 0.3 for an early metal's d and 0.7 for a metal's p."}, "notes": ["Our DFT code projects the states on free atoms' orbitals, made orthogonal by Löwdin's method, and our own script averages over energy, so counts and shares are approximate.", "A shell's centre is the mean energy of the middle 80% of its filled states, over all its element's atoms, and its marks are the means around their 10% and 90% points. Its count includes its share of the bonds, so a formally empty shell has one too.", "Energies are from the valence-band top, and states are counted down to −12 eV, or −17 for Pu 6d, Ge 4s, Ge 4p and I 5p. A shell may have gaps between its marks, so its centre is a mean and needn't be a level. Weight in a distant band can pull a mark far out, and the centre too.", "In reality the 5f states of Pu are much changed by spin–orbit coupling and by correlation, which are left out, so their figures are only a rough guide.", "The shares of the highest filled and the lowest empty state are means over any states that are degenerate with them. Those within 0.3 eV can differ, since a flatter band nearby can outweigh that state.", "The rest of the states lies in shells that aren't named, such as most elements' outer s, or in no orbital, as between the atoms. Most metals' empty p shells aren't projected on, so their neighbours' counts and shares take in part of that weight.", "The d shell of Pu is wide enough to take in part of the neighbours' states, so its weight in the filled states can be too high.", "These states are calculated without spin–orbit coupling, which would split I 5p.", "The remaining notes are on the crystal's structure and ground state.", "A partly filled 5f shell has several states in r²SCAN, and a calculation can end in one that is up to 0.1 eV per atom above the lowest, with another gap and another ranking of the magnetic orders.", "r²SCAN puts the filled 5f levels of plutonium too high and the empty ones too low, so the real gap may be much wider than r²SCAN's, as it was by 1.5 to 2 eV in our tests of three dioxides.", "r²SCAN+rVV10 can choose the wrong magnetic order, or give one to a crystal that really has none."], "caution": "The crystal's structure or ground state is in some doubt; see the notes after the results.", "values": {"filled_shells": {"Pu 6d": {"electrons_per_atom": 2.4, "centre_eV": null, "lower_mark_eV": null, "upper_mark_eV": -1.1}, "Pu 5f": {"electrons_per_atom": 5.1, "centre_eV": -1.54, "lower_mark_eV": -2.2, "upper_mark_eV": -0.6}, "Ge 4s": {"electrons_per_atom": 1.9, "centre_eV": -6.52, "lower_mark_eV": -9.7, "upper_mark_eV": -0.5}, "Ge 4p": {"electrons_per_atom": 1.9, "centre_eV": null, "lower_mark_eV": null, "upper_mark_eV": -2.0}, "I 5p": {"electrons_per_atom": 5.1, "centre_eV": -1.69, "lower_mark_eV": -3.3, "upper_mark_eV": -0.5}}, "shares_within_0.3_eV_of_the_valence_band_top_percent": {"I 5p": 65, "Pu 5f": 18, "Ge 4s": 12, "Pu 6d": 2, "Ge 4p": 1, "the rest": 1}, "shares_within_0.3_eV_of_the_conduction_band_bottom_percent": {"Pu 5f": 74, "I 5p": 23, "Ge 4s": 1, "Ge 4p": 1, "the rest": 1}, "shares_of_the_highest_filled_state_percent": {"I 5p": 53, "Pu 5f": 35, "Ge 4s": 11, "the rest": 1}, "shares_of_the_lowest_empty_state_percent": {"Pu 5f": 88, "I 5p": 8, "Ge 4p": 2, "Ge 4s": 1, "the rest": 1}}, "structure": {"cell": {"a": 7.323, "b": 12.657, "c": 7.317, "beta": 108.71}, "sites": [["Pu", "2a", 0, 0, 0], ["Ge", "2d", 0, 0.5, 0.5], ["I", "4i", 0.2507, 0, 0.751], ["I", "8j", 0.2479, 0.3343, 0.7477]], "relaxed_in": "r²SCAN+rVV10", "starting_structure": "a calculated one from the Alexandria database"}, "ground_state": {"method": "r²SCAN+rVV10", "program": "our DFT code", "energy_above_hull_meV_per_atom": 92, "magnetic_order": "antiferromagnetic", "kind_of_order_is_decided_in_this_method": false}, "notes_on_the_results": {"notes": ["Part of Pu 6d lies far down, among the s bands, which pull its lower mark down to −12.0 eV, and can pull its centre too, which comes out at −3.91 eV, so neither is given as a value.", "Part of Ge 4p lies far down, among the s bands, which pull its lower mark down to −11.1 eV, and can pull its centre too, which comes out at −3.84 eV, so neither is given as a value.", "The remaining notes are on the crystal's structure and ground state.", "The ground state's moments on plutonium are the spins alone, without the orbital moments that spin–orbit coupling brings. The real moments on plutonium, and their order, may be quite different, or they may vanish.", "The magnetic order is undecided, since the lowest states are too close to rank with confidence.", "The gap depends on the order: in r²SCAN+rVV10 and on the same k-points, another state, with a net moment of 4.0 μB per formula unit, has a gap that is 0.05 eV narrower.", "The ground state's band edges weren't searched for again with spin–orbit coupling, so its gap with that may be too wide."]}, "run_times": {"this_property": ["Our DFT code, r²SCAN+rVV10 single point with density of states (16 atoms, 36 k-points, 288-point k-mesh for the density of states, spin-polarised): 1.9 min on 16 vCPUs (Intel Xeon)."]}}